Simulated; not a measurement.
{"formula": "In2CrTiF8", "space_group": "P-1", "property": "magnetic ordering temperature, exchange couplings and magnons", "method": {"name": "r²SCAN+U+rVV10 (U = 1 eV on Cr and 1.4 eV on Ti) fit to collinear orders' energies, with a classical Monte Carlo", "program": "The DFT code and UppASD 6.0.2", "known_error": "On oxides and fluorides with a U it was mostly too low, and came within a quarter of the measured ordering temperature for 7 of 9 in our first test but only 1 of 11 in a second, where it gave 0.1 to 2 times the measured one, and it was far too high for a ferromagnetic iodide."}, "notes": ["The couplings are from the energies of collinear orders, with the relaxed crystal held. 15 runs were made, in cells of up to 24 atoms. The k-meshes have 30 to 72 points.", "The magnons are from linear spin-wave theory without anisotropy.", "The Curie–Weiss temperature is much rougher than an ordering temperature, and can have the wrong sign where couplings compete.", "A coupling's neighbours are the number of such pairs that an atom of its first site has, on average.", "With a U the couplings and magnons may still be too strong. Classical spins order too low, which can hide that in the temperature.", "The remaining notes are on the crystal's structure and ground state.", "In our tests on five chlorides and bromides, the gap in r²SCAN with a U was up to 1.5 eV too narrow. We have tested no fluoride, whose gap may be several eV too narrow.", "r²SCAN+U+rVV10 can choose the wrong magnetic order, or give one to a crystal that really has none."], "caution": "Some of these results are doubtful; see the notes after them.", "values": {"neel_temperature_K": 19, "mean_field_temperature_K": 43, "curie_weiss_temperature_K": 6.1, "model_keeps_the_order": true, "magnon_bandwidth_meV": 26, "fastest_magnon_speed_km_per_s": 2.8, "slowest_magnon_speed_km_per_s": 0.26, "mean_spins_with_what_they_induce_μB": {"Cr": 3.0, "Ti": 1.0}, "chief_couplings": [{"pair": "Cr–Ti", "distance_Å": 3.69, "neighbours": 2, "spins": "parallel", "J_meV": 3.33}, {"pair": "Cr–Ti", "distance_Å": 3.71, "neighbours": 2, "spins": "opposed", "J_meV": -2.32}, {"pair": "Cr–Ti", "distance_Å": 6.33, "neighbours": 2, "spins": "parallel", "J_meV": 0.01}, {"pair": "Cr–Cr", "distance_Å": 5.03, "neighbours": 2, "spins": "opposed", "J_meV": 0.39}, {"pair": "Cr–Cr", "distance_Å": 5.42, "neighbours": 2, "spins": "opposed", "J_meV": -0.2}, {"pair": "Ti–Ti", "distance_Å": 5.03, "neighbours": 2, "spins": "opposed", "J_meV": 0.04}]}, "structure": {"cell": {"a": 5.033, "b": 7.09, "c": 5.421, "alpha": 106.63, "beta": 89.7, "gamma": 111.28}, "sites": [["In", "2i", 0.2744, 0.4983, 0.2421], ["Cr", "1d", 0.5, 0, 0], ["Ti", "1b", 0, 0, 0.5], ["F", "2i", 0.2162, 0.7213, 0.9373], ["F", "2i", -0.0047, 0.7203, 0.4334], ["F", "2i", 0.3666, 0.0867, 0.3315], ["F", "2i", 0.2366, 0.0831, 0.8422]], "relaxed_in": "r²SCAN+U+rVV10 (U = 1 eV on Cr and 1.4 eV on Ti)", "starting_structure": "a calculated one from the Alexandria database"}, "ground_state": {"method": "r²SCAN+U+rVV10", "program": "dft", "energy_above_hull_meV_per_atom": 0, "magnetic_order": "antiferromagnetic"}, "notes_on_the_results": {"notes": ["They are fitted to E = −Σ J e·e over pairs of unit vectors, so a positive J favours parallel spins. There are 7 couplings, out to 6.3 Å, which take in those of longer bonds. Of the couplings, 1 is too small to tell from none, and taken as none. The fit misses the energies by 0.01 meV per spin, where those energies span 11 meV per spin.", "All of one atom's couplings add up to: Cr +10.9, Ti +11.2 meV. In such a sum each counts as positive where it favours this order. In the model, parallel spins lie 4.4 meV per spin above this order, with the structure held.", "In the model this order is stable against every small turn, so no spiral, canting or other order lies lower.", "In one direction its order has next to no stiffness, since its layers or chains are hardly coupled or since couplings cancel, and a lone layer or chain of such spins never quite orders. So the Monte Carlo's figure is only an estimate: the temperature at which the order spreads across the finite sample that was simulated, or across one of its layers. Whether and where the real crystal orders would depend on its anisotropy and on quantum fluctuations, which are left out.", "With the same couplings, quantum spins that all had one S would have mean-field and Curie–Weiss temperatures (S + 1)/S times as large as these classical ones. But the model's moments differ in size, and if the real spins do too, no such factor holds.", "The remaining notes are on the crystal's structure and ground state.", "The crystal's strongest bonds, judged by their lengths, formed layers before its relaxation, and now form a three-dimensional network."]}, "run_times": {"this_property": ["r²SCAN+U+rVV10 single point, 15 runs (spin-polarised): from 11 s to 25 s (both of those: 24 atoms, 36 k-points) on 16 vCPUs (AMD EPYC), summing to 3.9 min.", "UppASD, classical Heisenberg Monte Carlo temperature scan with the model's ground state and spin waves (4 spins and 18 couplings per cell, supercells of some thousands of spins): 60 s on 16 vCPUs (AMD EPYC).", "Together these used 78 vCPU-minutes."]}}